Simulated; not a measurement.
{"kind": "a ferroelectric domain wall's energy and its barrier to moving", "material": "ZrO₂", "phase": "the polar orthorhombic phase (Pca2₁), with its long axis a, its polar and spacer layers of oxygen stacked along b, and its polar axis c. Its non-polar parent is taken as the cubic fluorite", "condition": "a bulk crystal strained across its polar axis, by 0% along a and +1.5% along b, with c relaxed, as in a film", "wall": "180° wall on (100), with the tetragonal pattern kept and the polar layers in register", "domains": "B is A under the operation (−a,b,−c) about a cation's site of the cubic fluorite. The tetragonal pattern is the oxygen columns' alternating shift along a.", "route": "As the wall moves, each oxygen stays within its own tetrahedron of cations.", "method": "Plane-wave PAW DFT at 0 K, with no applied field and no zero-point energy, in our DFT code, whose builds are named with the runs below. The main method is r²SCAN+rVV10, on whose forces the structures were relaxed. The periodic cell has 120 sites and two walls, and is 53 Å long. Its first two vectors are the single domain's, and its third was free, under that domain's own stress, so that the energies are enthalpies. The two domains were joined at a plane and relaxed, from 1 start. The learned potential PET-MAD then relaxed 15 shaken or shifted copies of one wall, and found no other low form that passed our tests. The step is a climbing elastic band of 11 images, on which one wall moves by 2.64 Å to its next like place, everywhere at once. PET-MAD relaxed 6 starting paths, and DFT 2 of them, with steps that the potential proposed. For those starts and steps, a rough term for long-range electric fields was added to the potential. All that was done again in r²SCAN and PBEsol, each from its own relaxed crystal. The values in LDA and HSE06 are single points on the main method's structures, stretched to each one's own lattice, which tend to agree better than separate relaxations would. Our DFT code's energies are on a 4×4×1 k-mesh through Γ, where the relaxations had it shifted, at a cutoff of 540 eV (510 in HSE06). Its search for lower electronic states was on for each of those points, which were closed shells, without spin. A real wall moves far more easily, by small nuclei and with the help of heat.", "numerical_checks": "In a few early wurtzites and PbTiO₃, VASP's wall energies and barriers on the same structures lay within 3% of these. In 19 walls a search three times as wide changed no energy by over 0.1%, and lowered no barrier by over 3.4 mJ/m² (7%). In short cells of 17 wurtzites and PbTiO₃ the RPA's wall energies lay 3 to 14% over r²SCAN's, and its barriers within 9%. In AgI, CuI and CuBr its energies were 25 to 290% higher, and its barriers up to 41%. In nine fluorites its energies lay within 3%, but for the Pbca wall's, which were about 10 mJ/m² (35 to 71%) lower, and its barriers were up to 54% higher. In longer cells GaN's values moved by under 1%, and the energy and barrier of PbTiO₃'s 90° wall by 1.5 and 11%.", "series": ["The 180° wall on (100), with the tetragonal pattern kept and the polar layers in register, moving so that each oxygen stays within its own tetrahedron of cations, in bulk ZrO₂ that is strained across its polar axis, changing the strain along b"], "lab_check": "No measured wall energy, barrier or binding energy was found for HfO₂ or ZrO₂, so these values are unchecked. Of the first twelve 180° walls calculated in Hf₀.₅Zr₀.₅O₂, the main method's lowest is the one that is locally Pbca, which is the one that has been imaged (PMC8814215). That is a weak test, since earlier calculations agree. A preprint's line scans find more La at two of HfO₂'s walls than in the domains (arXiv:2603.15041), and our mark, set beforehand, was that La paired with a vacancy binds by over 0.05 eV at more than half of the walls. It does so at four of the six that were calculated, one of them by only 0.07 eV, and the other two give no binding, since the vacancy hops. That too is weak, as it tests only a sign, and our rule for telling a hop was settled after those runs.", "wall_energy_mJ_per_m2": {"r²SCAN+rVV10": 184.8, "r²SCAN": 160.2, "PBEsol": 162.2, "LDA": 185.1, "HSE06": 140.2}, "barrier_to_one_step_mJ_per_m2": {"r²SCAN+rVV10": 67.5, "r²SCAN": 71.3, "PBEsol": 79.4, "LDA": 76.7, "HSE06": 79.1}, "agreement": "The methods agree on the sign of the wall's energy, and span 24% of the largest value. The methods agree on the sign of the barrier, and span 15% of the largest value.", "frame": "The wall lies in the xy plane, with the domain A above it and B below, and a step moves it upwards, so that B grows. From the non-polar parent, A's cations are shifted against its anions towards +x, and B's towards −x, and at a 90° wall both towards +z as well. A row is a line of atoms along x.", "in_r²SCAN+rVV10": {"single_domain": {"lattice_Å": {"a": 5.271, "b": 5.136, "c": 5.057}, "tensile_stress_GPa": {"a": 1.6, "b": 5.2, "c": 0.0}, "change_of_polarisation_as_the_wall_passes_by_Berry_phases_µC_per_cm2": 102.3}, "expansion_across_the_wall_pm": 3, "offset_of_A's_cation_lattice_from_B's_along_x_and_y_pm": [35, 32], "rows_across_the_wall": {"columns": "element, height above the wall (Å), shift along x (Å) from the middle of its four cations in the cubic parent", "rows": ["O -7.9 0.536", "O -7.9 0.014", "O -5.2 0.515", "O -5.2 0.013", "O -2.6 0.425", "O -2.6 0.015", "O 0.0 0.000", "O 0.0 0.000", "O 2.7 -0.425", "O 2.7 -0.015", "O 5.3 -0.515", "O 5.3 -0.013", "O 7.9 -0.537", "O 7.9 -0.014"]}, "bonds_and_charges": {"about": "An ion's neighbours are the counter-ions within 1.27 times the mean of its three shortest bonds.", "in_a_domain": {"O": {"least_and_most_Bader_charge": [-1.35, -1.34]}, "Zr": {"ions_by_number_of_neighbours": {"7": 4}, "shortest_mean_longest_bond_Å": [2.048, 2.167, 2.269], "least_and_most_Bader_charge": [2.69, 2.69]}}, "within_2.9_Å_of_the_wall": {"O": {"least_and_most_Bader_charge": [-1.36, -1.34]}, "Zr": {"ions_by_number_of_neighbours": {"7": 4}, "shortest_mean_longest_bond_Å": [2.041, 2.164, 2.333], "least_and_most_Bader_charge": [2.69, 2.69]}}, "the_same_at_the_top_of_the_step": {"Zr": {"ions_by_number_of_neighbours": {"6": 1, "7": 4, "8": 1}, "shortest_mean_longest_bond_Å": [2.038, 2.176, 2.4], "least_and_most_Bader_charge": [2.68, 2.7]}, "O": {"least_and_most_Bader_charge": [-1.35, -1.33]}}}, "step": {"wall's_area_in_the_cell_Å2": 26.0, "images'_energies_meV": [0, 4, 16, 38, 69, 98, 109, 104, 78, 42, 16, 4, 0], "share_of_the_step's_dipole_by_formal_charges": [0.0, 0.02, 0.05, 0.12, 0.22, 0.36, 0.51, 0.63, 0.76, 0.88, 0.95, 0.98, 1.0], "furthest_move": "O, by 0.71 Å", "field_that_would_tilt_every_image_below_the_start_to_first_order_MV_per_cm": 7.3}}, "in_r²SCAN": {"lattice_Å": {"a": 5.286, "b": 5.148, "c": 5.072}, "tensile_stress_GPa": {"a": 1.4, "b": 5.2, "c": 0.0}, "change_of_polarisation_as_the_wall_passes_by_Berry_phases_µC_per_cm2": 97.7}, "in_PBEsol": {"lattice_Å": {"a": 5.256, "b": 5.126, "c": 5.044}, "tensile_stress_GPa": {"a": 1.5, "b": 5.0, "c": 0.0}, "change_of_polarisation_as_the_wall_passes_by_Berry_phases_µC_per_cm2": 103.7}, "band_edges": {"about": "On the k-mesh, with the potentials lined up in the middles of the domains.", "r²SCAN+rVV10": {"gap_of_a_single_domain_eV": 4.391, "gap_of_the_cell_with_walls_eV": 4.293, "shifts_of_its_valence_and_conduction_edges_eV": [0.01, -0.09]}, "HSE06": {"gap_of_a_single_domain_eV": 5.529, "gap_of_the_cell_with_walls_eV": 5.437, "shifts_of_its_valence_and_conduction_edges_eV": [0.01, -0.09]}}, "structure_in_r²SCAN+rVV10": {"about": "The atoms within 5.5 Å of the plane where the domains were joined, in Å.", "cell": [[5.057, 0.0, 0.0], [0.0, 5.136, 0.0], [0.0, 0.001, 52.771]], "atoms": ["O 1.098 3.863 -5.403", "O 3.628 3.857 -5.144", "O 1.593 1.449 -4.710", "Zr -0.175 2.471 -4.106", "Zr 2.342 -0.226 -3.811", "O 1.101 3.540 -2.776", "O 3.637 3.509 -2.489", "O 1.480 0.879 -2.127", "O 4.077 0.814 -3.205", "Zr -0.152 -0.255 -1.469", "Zr 2.343 2.481 -1.169", "O 1.258 3.958 -0.145", "O 3.798 3.746 0.146", "O 1.310 1.460 0.487", "O 3.744 1.107 -0.487", "Zr 0.150 2.822 1.469", "Zr 2.712 0.086 1.170", "O 1.418 4.195 2.490", "O 3.954 4.164 2.776", "O 0.978 1.754 3.206", "O 3.574 1.689 2.127", "Zr 0.173 0.096 4.106", "Zr 2.713 2.794 3.812", "O 1.428 3.847 5.145", "O 3.958 3.841 5.404", "O 3.462 1.118 4.710"]}, "run_times": ["r²SCAN+rVV10 relaxation of the unit cell in our DFT code, with starts or steps proposed by the learned potential PET-MAD, and its Berry phases, 2 runs (12 atoms): 42 to 47 s each on 8 vCPUs (AMD EPYC).", "r²SCAN+rVV10 relaxations and elastic bands of a clean wall in our DFT code, with starts or steps proposed by the learned potential PET-MAD and a rough term for long-range fields (120 atoms): 2,920 s on 16 vCPUs (AMD EPYC).", "r²SCAN+rVV10 elastic band in our DFT code, repeated with more images, with starts or steps proposed by the learned potential PET-MAD (120 atoms): 1,848 s on 16 vCPUs (Intel Xeon).", "r²SCAN+rVV10 single points in our DFT code, with a search for lower electronic states (120 atoms): 2,373 s on 16 vCPUs (Intel Xeon).", "LDA relaxation of the unit cell in our DFT code, with starts or steps proposed by the learned potential PET-MAD, and its Berry phases, 2 runs (12 atoms): 42 to 88 s each on 8 vCPUs (AMD EPYC, Intel Xeon).", "LDA single points in our DFT code, with a search for lower electronic states (120 atoms): 133 s on 16 vCPUs (AMD EPYC).", "HSE06 relaxation of the unit cell in our DFT code, with starts or steps proposed by the learned potential PET-MAD, 2 runs (12 atoms): 51 to 194 s each on 8 vCPUs (AMD EPYC, Intel Xeon).", "HSE06 single points in our DFT code, with a search for lower electronic states (120 atoms): 86 s on one H100.", "r²SCAN relaxation of the unit cell in our DFT code, with starts or steps proposed by the learned potential PET-MAD, and its Berry phases, 2 runs (12 atoms): 49 to 55 s each on 8 vCPUs (AMD EPYC).", "r²SCAN relaxations and elastic bands of a clean wall in our DFT code, with starts or steps proposed by the learned potential PET-MAD and a rough term for long-range fields (120 atoms): 2,370 s on 16 vCPUs (AMD EPYC).", "r²SCAN elastic band in our DFT code, repeated with more images, with starts or steps proposed by the learned potential PET-MAD (120 atoms): 2,170 s on 16 vCPUs (AMD EPYC).", "r²SCAN single points in our DFT code, with a search for lower electronic states (120 atoms): 503 s on 16 vCPUs (AMD EPYC).", "PBEsol relaxation of the unit cell in our DFT code, with starts or steps proposed by the learned potential PET-MAD, and its Berry phases, 2 runs (12 atoms): 51 to 142 s each on 8 vCPUs (AMD EPYC, Intel Xeon).", "PBEsol relaxations and elastic bands of a clean wall in our DFT code, with starts or steps proposed by the learned potential PET-MAD and a rough term for long-range fields (120 atoms): 1,777 s on 16 vCPUs (AMD EPYC).", "PBEsol single points in our DFT code, with a search for lower electronic states (120 atoms): 129 s on 16 vCPUs (AMD EPYC)."]}